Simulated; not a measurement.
{"formula": "Ca(N3)2", "space_group": "Fddd", "property": "elastic stiffness", "method": {"name": "r²SCAN, from the stresses under strains of about 1% with the atoms relaxed, at 0 K", "program": "dft", "known_error": "In our tests of r²SCAN on semiconductors and insulators without moments, the bulk modulus was typically 6% from the measured one (167 crystals), and the shear modulus 4%, mostly too high (57)."}, "notes": ["The constants are the independent ones, in Voigt's notation, with x along a and y in the plane of a and b.", "The first three moduli are a polycrystal's, as Hill's means of Reuss's and Voigt's bounds, and they give the sound speeds and the Debye temperature. The hydrostatic bulk modulus is a single crystal's, in the limit of zero pressure. The minimum conductivity is Cahill's estimate of what vibrations alone would carry in the same solid fully disordered, at high temperature, and isn't the crystal's.", "An elastically stable crystal can still have unstable vibrations.", "The remaining notes are on the crystal's structure and ground state.", "r²SCAN makes azides too stable beside N₂. So an azide can seem stable though the real one would release energy by giving off N₂.", "The gap in r²SCAN is typically 20 to 30% too narrow, by our tests."], "caution": "The crystal's structure or ground state is in some doubt; see the notes after the results.", "structure": {"origin_choice": 2, "cell": {"a": 5.909, "b": 11.049, "c": 11.28}, "sites": [["Ca", "8a", 0.125, 0.125, 0.125], ["N", "16g", 0.125, 0.125, 0.4994], ["N", "32h", 0.0261, 0.3065, 0.9986]], "relaxed_in": "r²SCAN", "starting_structure": "a calculated one from the Materials Project"}, "values": {"bulk_modulus_GPa": 51.7, "shear_modulus_GPa": 26.0, "young_modulus_GPa": 66.8, "poisson_ratio": 0.28, "elastically_stable": true, "elastic_constants_GPa": {"C11": 113, "C12": 57.2, "C13": 22.8, "C22": 101, "C23": 27.9, "C33": 64.5, "C44": 19.7, "C55": 17.5, "C66": 45.0}, "density_g_per_cm3": 2.24, "hydrostatic_bulk_modulus_GPa": 48.5, "bulk_modulus_bounds_GPa": [48.5, 54.9], "shear_modulus_bounds_GPa": [24.2, 27.8], "universal_anisotropy_index": 0.88, "bulk_over_shear_modulus": 1.99, "young_moduli_along_x_y_z_GPa": [79.5, 67.5, 56.2], "linear_compressibilities_along_x_y_z_per_TPa": [4.33, 4.08, 12.2], "longitudinal_sound_speed_km_per_s": 6.21, "transverse_sound_speed_km_per_s": 3.41, "mean_sound_speed_km_per_s": 3.8, "debye_temperature_K": 479, "minimum_lattice_thermal_conductivity_W_per_m_K": 1.3}, "measured": ["Measured: bulk modulus 31 GPa.", "Measured: density 2.2 g/cm³."], "ground_state": {"method": "r²SCAN", "program": "dft", "energy_above_hull_meV_per_atom": 86, "magnetic_order": "none"}, "notes_on_the_results": {"notes": ["The remaining notes are on the crystal's structure and ground state.", "Learned potentials relaxed some other structures of this formula and put them higher, and DFT didn't calculate them, so one may still be lower."]}, "run_times": {"this_property": ["r²SCAN relaxation in a fixed cell for the elastic constants, 7 runs (14 atoms, 96 k-points): from 4 s (1 step) to 9 s (5 steps) on 16 vCPUs (AMD EPYC), summing to 48 s."]}}